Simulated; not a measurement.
{"formula": "Y2PdSi2", "space_group": "C2/m", "property": "a calculation that gave no result", "of": {"calculation": "magnetocrystalline anisotropy", "settings": {"functional": "r2SCAN", "self-consistent": false}}, "method": {"name": "magnetocrystalline anisotropy, for the crystal as relaxed in r²SCAN", "program": "dft"}, "notes": ["The remaining notes are on the crystal's structure and ground state.", "r²SCAN can give a metal moments that are too large, or that the real one lacks, and can choose the wrong order."], "structure": {"cell": {"a": 10.5, "b": 4.253, "c": 10.155, "beta": 118.2}, "sites": [["Y", "4i", 0.0041, 0, 0.3239], ["Y", "4i", 0.188, 0, 0.1044], ["Pd", "4i", 0.2724, 0, 0.6403], ["Si", "4i", 0.3666, 0, 0.4374], ["Si", "4i", 0.4869, 0, 0.1154]], "relaxed_in": "r²SCAN", "starting_structure": "a calculated one from the Alexandria database"}, "ground_state": {"method": "r²SCAN", "program": "dft", "energy_above_hull_meV_per_atom": 5, "magnetic_order": "ferromagnetic"}, "notes_on_the_results": {"notes": ["The anisotropy is not settled, since the spins' response to spin–orbit coupling could not be solved."]}, "run_times": {"this_calculation": ["r²SCAN single point with force-theorem magnetic anisotropy, stopped by an error (10 atoms, 240 k-points, spin-polarised): 47 s on 16 vCPUs (AMD EPYC)."]}}